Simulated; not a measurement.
{"material": "perovskite SrTiO₃ with 1 Ga for Ti and 1 interstitial H in 8 formula units, in the lowest arrangement found, stress-free", "wanted": "its permittivity, soft modes and gap, as a capacitor's dielectric", "series": ["perovskite SrTiO₃ with 1 M for Ti and 1 interstitial H in 8 formula units, in the lowest arrangement found, stress-free: M changes", "perovskite SrTiO₃ with 1 Ga for Ti in 8 formula units, made neutral, in the lowest arrangement found, stress-free: what makes it neutral changes", "perovskite SrTiO₃ with n times 1 Ga for Ti and 1 interstitial H, in the lowest arrangement found, stress-free: the share changes", "perovskite ATiO₃ with 1 Ga for Ti and 1 interstitial H in 8 formula units, in the lowest arrangement found, stress-free: A changes", "perovskite SrMO₃ with 1 Ga for M and 1 interstitial H in 8 formula units, in the lowest arrangement found, stress-free: M changes"], "method": "Plane-wave PAW DFT in VASP 6.6.1 (a patched build, r10), at 0 K and without spin, in a neutral periodic cell, Sr₈Ti₇GaHO₂₄. It has a cutoff of 600 eV, mostly the GW potentials, a correction for Pulay stress, and 8 k-points, moved a quarter of a step off Γ. The learned potential PET-MAD relaxed all 4 distinct arrangements of the added and missing atoms. It then searched for distortions from 37 shaken starts, and PBEsol relaxed its lowest 3 minima and went on from the lowest. Each functional relaxed the atoms and the lattice itself, and went on downhill wherever a vibration at Γ was unstable, alone or with a strain, whose stiffness was taken from the learned potential. So only distortions with this cell's period were tried. Force constants are by central differences: along all 120 directions in PBEsol, and along the soft and polar ones (23 in r²SCAN+rVV10 and 25 in the LDA) in the others, with PBEsol's between the rest. Optical permittivities and Born charges are by perturbation theory, which VASP doesn't have for meta-GGAs. So each permittivity that is labelled r²SCAN+rVV10 has that functional's structure and forces, but PBEsol's optical part and Born charges on that structure. For fields of 1 MV/cm, the atoms are relaxed at fixed strain under the field's forces on their zero-field Born charges, with the symmetry that the field leaves. Gaps are on a finer mesh through Γ. A hybrid's is for the r²SCAN+rVV10 structure, as PBEsol's gap there plus the hybrid's change from it on a coarse mesh. The dielectric-dependent hybrid is PBE0 with its share of exact exchange set to 1 over PBEsol's mean optical permittivity there. In r²SCAN+rVV10 the force on an atom of Ga has a numerical ripple as it crosses the real-space grid. That was measured by sliding the whole crystal rigidly, at one k-point, and taken off the force constants, though some of it remains in the structure and in the values in a field. ", "definitions": "Permittivities are relative and at fixed strain, for one domain with classical ions at 0 K, and have no part from moving walls, hopping defects or carriers. a, b and c are the conventional axes of the ideal perovskite structure, as this cell deforms them. Where it shears them, values along a, b and c are along the three perpendicular directions that lie nearest to them. A mean is a third of the trace. A numerical range is for every force constant being 0.1 eV/Å² stiffer or softer, and a permittivity is given as over a value where a direction that carries a dipole is too flat to resolve. The permittivity between two fields is the change in electric displacement over the change in field, each applied to the relaxed cell. An axis's soft mode is the lowest transverse vibration that gives at least a tenth of the ions' permittivity along it, or else the one that gives most. Where several give about a tenth, a slight change in the forces can change which that is. A negative frequency is an imaginary one. A polar distortion is one that allows a polarisation which the ions on their ideal sites wouldn't, and may be only a dopant's off-centring. Shifts are from the nearest ideal sites, less the anions' mean shift. Their polarisation has no part from the electrons, and includes that of the atoms that move around a dopant or vacancy, which isn't ferroelectricity. Space groups hold within 0.012 Å, and coordinations are Hoppe's effective ones. A cell's framework is the bonds of the cations on Ti's sites, up to 1.3 times each one's mean length. The cell counts as its phase while it keeps most of the ideal framework's bonds, gains few others, and keeps roughly its shape, so it may be tilted, distorted, or rebuilt around a dopant.", "known_errors": ["Against measurements, where the first method is judged by marks that were set beforehand. In these checks alone, a cell with any polar distortion counts as having a 1/ε of 0, since none of the measured crystals is ferroelectric.", "1/ε of titanates and KTaO₃ at room temperature, in r²SCAN+rVV10, PBEsol and the LDA: 5 values are off by a mean 46%, 61% and 32%, or with signs −43%, −61% and −12% (mark 20%). That misses. Scored again afterwards, with each polar cell's own permittivity: 5 values are off by a mean 36%, 42% and 32%, or with signs −33%, −41% and −12%.", "1/ε of rutile, titanates and BaZrO₃ under 50 K, in r²SCAN+rVV10, PBEsol and the LDA: 6 values are off by a mean 32%, 49% and 31%, or with signs −27%, −49% and −2.7% (mark 20%). That misses.", "1/ε between undoped oxides or their axes, in r²SCAN+rVV10, PBEsol and the LDA: 20 changes are off by 23%, 24% and 26% of their mean size (mark 50%); the sign is right in 20, 20 and 20 of 20 (mark 80%). That passes. Scored again afterwards, with each polar cell's own permittivity: 20 changes are off by 24%, 26% and 26% of their mean size; the sign is right in 20, 19 and 20 of 20.", "1/ε with doping or alloying, in rutile, perovskites and MgO, where Al in rutile has only a sign, in r²SCAN+rVV10, PBEsol and the LDA: 7 changes are off by 132%, 122% and 136% of their mean size (mark 50%); the sign is right in 8, 5 and 7 of 10 (mark 80%). That misses. Scored again afterwards, with each polar cell's own permittivity: 7 changes are off by 62%, 72% and 63% of their mean size; the sign is right in 8, 6 and 7 of 10.", "Whether a crystal, alloy or strained film is ferroelectric when cold, in r²SCAN+rVV10, PBEsol and the LDA: it's right in 17, 15 and 17 of 19 (mark 80%). That passes.", "SrTiO₃'s permittivity between ±1 MV/cm at room temperature, from a fit that is probably extrapolated, and which of two directions in rutile a field lowers more, in r²SCAN+rVV10, PBEsol and the LDA: 1 value is off by 39%, 54% and 17%, or with signs 39%, 54% and 17% (mark 30%); the sign is right in 1, 1 and 1 of 1 (mark 100%). That misses.", "Undoped oxides' soft modes at room temperature, in r²SCAN+rVV10, PBEsol and the LDA: 11 values are off by a mean 17%, 27% and 15%, or with signs −14%, −27% and −9% (mark 15%). That misses.", "Undoped oxides' lattice constants at room temperature, in r²SCAN+rVV10, PBEsol and the LDA: 12 values are off by a mean 0.2%, 0.3% and 1.2%, or with signs −0.2%, −0.3% and −1.2% (mark 0.5%). That passes.", "Undoped oxides' optical permittivity, which for the first method is PBEsol's on its structure, in r²SCAN+rVV10, PBEsol and the LDA: 7 values are off by a mean 15%, 16% and 15%, or with signs 15%, 16% and 15% (mark 10%). That misses.", "Undoped oxides' gaps, mostly optical ones, in HSE06, the dielectric-dependent hybrid, r²SCAN+rVV10, PBEsol and the LDA: 18 values are off by a mean 8%, 6%, 29%, 42% and 40%, or with signs −2.6%, 3.0%, −29%, −42% and −40% (mark 10%); 11 changes are off by 38%, 20%, 38%, 48% and 43% of their mean size (mark 50%); the sign is right in 10, 11, 10, 9 and 10 of 11 (mark 80%). That passes.", "Undoped SrTiO₃ is slightly ferroelectric here in r²SCAN+rVV10 and PBEsol, but not in the LDA, so a change that undoes this can raise its permittivity. The real crystal isn't polar even when cold, because of its ions' quantum motion, which is left out here.", "A ferroelectric cell's permittivity is that of one frozen domain. So a dopant or strain that makes it more polar can lower it here, and yet raise it at room temperature, by bringing the Curie point nearer. No such permittivity has a check against measurements.", "A finer k-mesh moved a soft mode's force constant by up to 0.1 eV/Å² in rutile, anatase and SrTiO₃, which is about 3% of a permittivity of 100, and 30% of one of 1,000. Equivalent axes can differ by as much. Four cases were repeated whole on finer meshes, which moved their gaps by under 1%.", "In the first 63 repeats in Quantum ESPRESSO, with other potentials, PBEsol's 1/ε differed by a median 3%. Soft crystals differed more: KTaO₃'s permittivity was about 330 here and 2,500 there, and BaO's 109 and 75.", "A doped cell is one arrangement, and not an average over them. So the arrangement, and the cell's shape, can decide the sign of a change, and of a trend with the share.", "The learned potential slightly favours polar forms. Of the first 135 cells that were searched again from another seed, two ended lower, by 1 and 4 meV per formula unit. "], "doubts": ["Some of these results are doubtful; see the notes after them."], "principal_static_permittivities": {"PBEsol": [93.8, 124, 342], "LDA": [98.1, 145, 317]}, "optical_permittivity_along_a_b_c": {"PBEsol": [5.59, 5.87, 5.78], "LDA": [5.74, 5.95, 5.84]}, "along b (the most polarisable axis in PBEsol)": {"static_permittivity's_numerical_range": {"PBEsol": [285, "no upper bound"], "LDA": [274, 392]}, "permittivity_between_fields_of_±1_MV_per_cm": {"PBEsol": 177, "LDA": 140}, "polarisation_gained_in_each_field_uC_per_cm2": {"PBEsol": [20.48, 10.66], "LDA": [12.28, 12.28]}, "energy_stored_in_each_field_J_per_cm3": {"PBEsol": [4.38, 4.22], "LDA": [4.62, 4.62]}}, "its_share_of_the_ions'_permittivity": {"PBEsol": [0.17, 0.43, 0.14], "LDA": [0.44, 0.49, 0.23]}, "the_cell's_lowest_and_highest_optical_vibration_per_cm": {"PBEsol": [38, 3301]}, "gap_eV": {"PBEsol": 1.95, "LDA": 1.91, "HSE06": 3.42, "dielectric-dependent hybrid": 3.47}, "dielectric-dependent_hybrid's_share_of_exact_exchange": 0.173, "space_group": {"r²SCAN+rVV10": "Pm, whose arrangement is itself polar", "PBEsol": "P1, with a polar distortion", "LDA": "Pm, whose arrangement is itself polar"}, "a_b_c_A": {"PBEsol": [3.912, 3.918, 3.871], "LDA": [3.864, 3.886, 3.835]}, "angles_deg": {"PBEsol": [90.0, 89.9, 90.0], "LDA": [90.0, 89.9, 90.0]}, "volume_per_formula_unit_A3": {"PBEsol": 59.33, "LDA": 57.58}, "polarisation_of_the_ions'_shifts_by_formal_charges_uC_per_cm2": {"PBEsol": 12.0, "LDA": 7.5}, "notes_on_the_results": {"doubts": ["In r²SCAN+rVV10 and PBEsol a vibration that carries a dipole is so soft that the static permittivity along b (the most polarisable axis in PBEsol) is uncertain by more than 20%.", "The functionals differ more than twofold on the static permittivity along b (the most polarisable axis in PBEsol).", "The cell has a polar distortion in PBEsol but not in r²SCAN+rVV10 and the LDA, so their static permittivities may lie on opposite sides of a polar instability.", "In PBEsol a field of 1 MV/cm seems to switch the cell to another polarisation or form, which may even lie slightly lower, so the permittivity between the fields includes that jump, and may not be reversible.", "In r²SCAN+rVV10, PBEsol and the LDA the cell is polar, so its permittivity may be a frozen ferroelectric's, and far from that at room temperature.", "In r²SCAN+rVV10 a vibration is so flat that the space group, and the directions of any tilts or polarisation, aren't settled."]}, "run_times": ["a search with the learned potential PET-MAD (41 atoms): 438 s on 16 vCPUs (AMD EPYC).", "PBEsol relaxation in VASP, 4 runs (41 atoms): 282 to 1,119 s each on 32 vCPUs (AMD EPYC, Intel Xeon).", "PBEsol forces on displaced atoms in VASP, 15 runs (41 atoms): 922 to 1,913 s each on 32 vCPUs (AMD EPYC, Intel Xeon).", "r²SCAN+rVV10 relaxation in VASP, 3 runs (41 atoms): 1,556 to 2,152 s each on 32 vCPUs (AMD EPYC).", "PBEsol permittivity and Born charges by perturbation theory in VASP, 2 runs (41 atoms): 1,345 to 3,100 s each on 32 vCPUs (Intel Xeon).", "r²SCAN+rVV10 forces on displaced atoms in VASP, 7 runs (41 atoms): 798 to 1,593 s each on 32 vCPUs (AMD EPYC).", "r²SCAN+rVV10 forces on a crystal that slides across the grid in VASP (41 atoms): 1,402 s on 16 vCPUs (AMD EPYC).", "r²SCAN+rVV10 relaxation under constant forces in VASP, 3 runs (41 atoms): 1,292 to 1,598 s each on 32 vCPUs (AMD EPYC).", "r²SCAN+rVV10 levels on a fine mesh in VASP (41 atoms): 939 s on 32 vCPUs (AMD EPYC).", "PBEsol relaxation under constant forces in VASP, 2 runs (41 atoms): 423 to 589 s each on 32 vCPUs (Intel Xeon).", "PBEsol levels on a fine mesh in VASP, 2 runs (41 atoms): 562 to 581 s each on 32 vCPUs (AMD EPYC).", "LDA relaxation in VASP (41 atoms): 624 s on 32 vCPUs (AMD EPYC).", "LDA forces on displaced atoms in VASP, 4 runs (41 atoms): 280 to 1,222 s each on 32 vCPUs (AMD EPYC, Intel Xeon).", "LDA permittivity and Born charges by perturbation theory in VASP (41 atoms): 1,776 s on 32 vCPUs (AMD EPYC).", "LDA relaxation under constant forces in VASP (41 atoms): 844 s on 32 vCPUs (AMD EPYC).", "LDA levels on a fine mesh in VASP (41 atoms): 739 s on 32 vCPUs (AMD EPYC).", "HSE06 single point in VASP (41 atoms): 731 s on 32 vCPUs (AMD EPYC).", "dielectric-dependent hybrid single point in VASP (41 atoms): 1,123 s on 32 vCPUs (AMD EPYC)."]}